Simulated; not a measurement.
{"formula": "C7H10Al3FNO12P3", "space_group": "P-1", "property": "band gap under pressure", "method": {"name": "r²SCAN+rVV10, from cells of slightly less and more volume with the shape and atoms relaxed, at 0 K", "program": "dft", "known_error": "In our tests of r²SCAN on nine mostly stiff crystals without moments, the gap's dE/d ln V was on average 1.0 eV from the measured one and its dE/dP 7 meV per GPa, though a soft crystal's error per GPa can be many times that."}, "notes": ["The remaining notes are on the crystal's structure and ground state.", "The gap in r²SCAN+rVV10 is typically 20 to 30% too narrow, by our tests."], "values": {"gap_slope_with_pressure_meV_per_GPa": 72.8, "gap_slope_with_log_volume_eV": -3.59, "least_direct_gap_slope_with_log_volume_eV": -3.42, "hydrostatic_bulk_modulus_GPa": 49.3}, "structure": {"cell": {"a": 9.127, "b": 9.265, "c": 9.326, "alpha": 77.93, "beta": 88.15, "gamma": 87.01}, "sites": [["N", "2i", 0.1557, 0.1174, 0.2872], ["H", "2i", 0.0147, 0.7273, 0.7645], ["H", "2i", 0.0354, 0.0973, 0.1074], ["H", "2i", 0.0495, 0.8417, 0.3757], ["H", "2i", 0.0679, 0.1418, 0.7755], ["H", "2i", 0.0656, 0.425, 0.4084], ["H", "2i", 0.095, 0.0186, 0.6566], ["H", "2i", 0.1834, 0.9656, 0.1517], ["H", "2i", 0.2819, 0.3293, 0.5671], ["H", "2i", 0.3294, 0.9665, 0.345], ["H", "2i", 0.4169, 0.0999, 0.5338], ["Al", "2i", 0.1645, 0.6328, 0.0703], ["Al", "2i", 0.3696, 0.6039, 0.6609], ["Al", "2i", 0.4375, 0.1312, 0.9062], ["C", "2i", 0.0111, 0.0802, 0.7083], ["C", "2i", 0.0818, 0.2433, 0.3018], ["C", "2i", 0.0924, 0.0235, 0.1965], ["C", "2i", 0.127, 0.3241, 0.3993], ["C", "2i", 0.248, 0.2721, 0.4848], ["C", "2i", 0.2761, 0.0675, 0.3658], ["C", "2i", 0.3238, 0.1431, 0.4667], ["P", "2i", 0.189, 0.3909, 0.8957], ["P", "2i", 0.3496, 0.8316, 0.8609], ["P", "2i", 0.3827, 0.6418, 0.321], ["O", "2i", 0.0231, 0.3726, 0.8946], ["O", "2i", 0.1951, 0.7818, 0.9244], ["O", "2i", 0.224, 0.4665, 0.0219], ["O", "2i", 0.2299, 0.4936, 0.7486], ["O", "2i", 0.2452, 0.6561, 0.2286], ["O", "2i", 0.2668, 0.2417, 0.9128], ["O", "2i", 0.3257, 0.6485, 0.4764], ["O", "2i", 0.3488, 0.9985, 0.8131], ["O", "2i", 0.3754, 0.7668, 0.7218], ["O", "2i", 0.46, 0.4904, 0.3219], ["O", "2i", 0.4623, 0.7653, 0.9767], ["O", "2i", 0.4871, 0.7647, 0.2691], ["F", "2i", 0.3957, 0.9993, 0.0807]], "relaxed_in": "r²SCAN+rVV10", "starting_structure": "a measured one from the Crystallography Open Database"}, "ground_state": {"method": "r²SCAN+rVV10", "program": "dft", "energy_above_hull_meV_per_atom": 82, "band_gap_eV": 3.92, "magnetic_order": "none"}, "notes_on_the_results": {"notes": ["With 2% less and more volume (steps of 0.02 in ln V), and the shape and atoms relaxed, the pressure changes by +1.00 and −0.97 GPa, which is a bulk modulus of 49.3 GPa. Each 1% of volume changes a by 0.45%, b by 0.23% and c by 0.23%, and the angles too.", "The r²SCAN+rVV10 gap changes by +74 meV when squeezed and by −69 meV when stretched, so dE/d ln V is −3.59 eV and dE/dP is 72.8 meV per GPa.", "The least direct gap changes by +69 meV when squeezed and by −68 meV when stretched, so its dE/d ln V is −3.42 eV and its dE/dP is 69.4 meV per GPa."]}, "run_times": {"this_property": ["r²SCAN+rVV10 relaxation in a fixed cell, 9 runs (74 atoms, 60 k-points): from 45 s (5 steps) to 3.6 min (8 steps) on 16 vCPUs, summing to 21 min.", "r²SCAN+rVV10 single point with band energies, 3 runs (74 atoms, 18 k-points): from 20 s (bands at 30 k-points) to 80 s (bands at 57 k-points) on 16 vCPUs (Intel Xeon), summing to 2.5 min.", "Together these used 6.2 vCPU-hours."]}}